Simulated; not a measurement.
{"formula": "Pu2N2F", "space_group": "C2/m", "property": "refractive index and optical absorption", "method": {"name": "r²SCAN by independent particles, moved to HSE06's gap, without excitons, local fields, phonons or spin–orbit coupling", "program": "dft", "known_error": "We have no test on magnets, and in our tests on 54 other crystals with direct gaps over 1.2 eV, it missed the refractive index measured below the gap by 3% on average."}, "notes": ["Spin–orbit coupling, which is left out, splits a partly filled f shell, and may change the gap and this spectrum markedly.", "The onsets share the error of HSE06's gap. We have no test on such magnets, and in our tests on four magnetic dioxides of actinides HSE06 missed the measured gap by 0.3 eV on average.", "Coordinates of k are in the reciprocal axes of the conventional cell.", "The remaining notes are on the crystal's structure and ground state.", "A partly filled 5f shell has several states in r²SCAN, and a calculation can end in one that is up to 0.1 eV per atom above the lowest, with another gap and another ranking of the magnetic orders. An order of the 5f electrons can distort a crystal far more here than it really does: in our tests it strained a cubic one by 3.5%.", "r²SCAN puts the filled 5f levels of plutonium too high and the empty ones too low, so the real gap may be much wider than r²SCAN's, as it was by 1.5 to 2 eV in our tests of three dioxides.", "r²SCAN can choose the wrong magnetic order, or give one to a crystal that really has none."], "caution": "Some of these results are doubtful; see the notes after them.", "structure": {"cell": {"a": 6.847, "b": 3.838, "c": 5.877, "beta": 93.08}, "sites": [["Pu", "4i", 0.3501, 0, 0.7304], ["N", "4i", 0.3322, 0, 0.346], ["F", "2a", 0, 0, 0]], "relaxed_in": "r²SCAN", "starting_structure": "a calculated one from the Alexandria database"}, "values": {"refractive_index_at_long_wavelengths": 4.62, "electronic_permittivity": 21.3, "refractive_index_at_589_nm": 2.16, "refractive_index_at_589_nm_by_polarisation": {"perpendicular to the ab plane": 1.84, "along a": 2.14, "along b": 2.47}, "birefringence_at_long_wavelengths": 2.031, "birefringence_at_589_nm": 0.628, "abbe_number": null, "onset_of_direct_absorption_at_1_per_μm_eV": 0.47, "onset_above_band_gap_eV": 0.01, "onset_of_direct_absorption_at_10_per_μm_eV": 0.5, "direct_absorption_at_589_nm_per_μm": 21, "efficiency_of_an_ideal_solar_cell_0.5_μm_thick_by_direct_absorption_percent": 12.8}, "ground_state": {"method": "r²SCAN", "program": "dft", "energy_above_hull_meV_per_atom": 52, "magnetic_order": "ferromagnetic"}, "notes_on_the_results": {"notes": ["Every transition is moved up by 0.30 eV, which makes the least direct gap 0.47 eV, as in HSE06. That is also its band gap, to within 0.02 eV.", "The transition across r²SCAN's least direct gap, at a point near k = (0.83, 0.26, 0.2), is weak: its Kane energy 2|p|²/m is 0.06 eV, as a mean over polarisations. No transition at that point up to 3.0 eV higher has a mean Kane energy of 1 eV. But absorption is strong just above that gap, so the transition across the least direct gap doesn't describe the edge.", "The polarisations' onsets lie close together: their spread, from where one reaches 1 per μm to where all do, is 0.02 eV.", "Up to 7 eV, the mean ε₂, smoothed by 0.1 eV, has peaks of 22 at 0.6 eV and 7.0 at 5.4 eV.", "Light of 589 nm lies above the direct gap, so the index there is the real part of a complex one, which we haven't tested and which can change fast with the wavelength. The mean index rises by 0.1639 from 656 to 486 nm, for an Abbe number of 7.1, which doesn't count, since the crystal absorbs at or near those wavelengths.", "Sunlight (AM1.5G) offers 66.8 mA/cm² above the band gap of 0.46 eV, of which a film 500 nm thick on a mirror, with no reflection at its front, absorbs 66.8. With only the radiative loss of a perfect absorber with that gap, a film's efficiency would be 12.8%. That is as uncertain as the absorption near the edge.", "The shift exceeds the gap that it corrects, so the strength of the absorption near the edge is uncertain. Where that absorption is strong, the index is uncertain too, even at long wavelengths. In a magnet one shift for all transitions is crude, and those within an ion's own shell, which colour many such crystals, are missing. With Pu, spin–orbit coupling could lower the edge by anything from almost nothing to about 1.2 eV, and no value from this spectrum is corrected for that. If p, d or f levels of Pu form a band edge, spin–orbit coupling mixes them, which can brighten a weak or forbidden transition, though not one that parity forbids. r²SCAN misplaces the f levels of Pu, so the transitions from or to them are unreliable.", "The remaining notes are on the crystal's structure and ground state.", "The crystal's relaxation began in space group P-3m1 with 5 atoms in the primitive cell, and didn't keep that symmetry.", "The ground state's moments on plutonium are the spins alone, without the orbital moments that spin–orbit coupling brings. The real moments on plutonium, and their order, may be quite different, or they may vanish."]}, "run_times": {"this_property": ["HSE06 single point with band energies, 4 runs (5 atoms, 108 k-points, spin-polarised): from 3.1 min (bands at 8 k-points) to 8.1 min (bands at 15 k-points) on 16 vCPUs (Intel Xeon), summing to 21 min.", "PBEsol+U single point, 2 runs (5 atoms, 36 k-points, spin-polarised): 10 to 46 s each on 4 vCPUs (Intel Xeon).", "PBEsol+U search for the lowest filling of the orbitals (5 atoms, 36 k-points, spin-polarised, light settings): 63 s on 4 vCPUs (Intel Xeon).", "r²SCAN single point with independent-particle optics, 2 runs (5 atoms, 1,183 k-points, spin-polarised): 87 s (1 k-point for the optics, 31 empty bands) and 7.8 min (41 empty bands, k·p interpolation between the k-points) on 16 vCPUs (Intel Xeon).", "Together these used 8.2 vCPU-hours."]}}